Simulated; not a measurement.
{"formula": "C12H10Cu2N4O8", "space_group": "P2_1/c", "property": "relaxed structure and formation energy", "method": {"name": "r²SCAN+rVV10", "program": "dft", "known_error": "On molecular and organic crystals with hydrogen in our tests, none with a Hubbard U, it put 14 formation energies 0.1 eV per atom below their measured enthalpies, and made volumes 5% too small, on average. Its competing phases and elements may have used any of our builds. Put on one zero, their energies agreed within 0.13 meV per atom in nine of ten, but about one magnetic run in fifty ended in another state."}, "notes": ["The hull is built from a list of measured and predicted phases of these elements, in the same method. Most of those were relaxed by a learned potential and then loosely by DFT, which in a few left the potential's cell as it was.", "In our tests the cohesive energies of 22 transition metals missed by 0.4 eV per atom on average, and a compound carries its elements' errors in proportion.", "The formation energy leaves out zero-point energy, which matters with so much hydrogen.", "An organic compound can lie far above the hull and still keep, since its bonds change only over high barriers.", "The groups are judged by their atoms' distances, and leave out bonds to metals.", "A label such as C1 counts that element's sites, in the structure's order.", "The formation energy is relative to fcc Cu, graphite, O₂ molecules, N₂ molecules and H₂ molecules.", "Our list of phases has no other structure of this formula, so none was compared.", "r²SCAN binds monovalent Cu in oxides too weakly against divalent Cu and the metal, by about 0.1 eV for each Cu atom in our test against measurement. So it makes Cu₂O unstable against CuO and Cu, though the real one is stable.", "Without a U, the gap in r²SCAN+rVV10 of a compound with moments on an open d shell can be several times too narrow.", "r²SCAN+rVV10 can choose the wrong magnetic order, or give one to a crystal that really has none."], "structure": {"cell": {"a": 8.704, "b": 7.976, "c": 11.022, "beta": 115.2}, "sites": [["Cu", "4e", 0.0554, 0.1906, 0.2184], ["C", "4e", 0.091, 0.5105, 0.5227], ["C", "4e", 0.1212, 0.5744, 0.1538], ["C", "4e", 0.3078, 0.636, 0.4941], ["C", "4e", 0.3214, 0.1227, 0.4673], ["C", "4e", 0.3582, 0.0465, 0.178], ["C", "4e", 0.4215, 0.5612, 0.6111], ["O", "4e", 0.0372, 0.0519, 0.6536], ["O", "4e", 0.1049, 0.7174, 0.1976], ["O", "4e", 0.2498, 0.2418, 0.3834], ["O", "4e", 0.4353, 0.1433, 0.5808], ["N", "4e", 0.1405, 0.6094, 0.4496], ["N", "4e", 0.1915, 0.0704, 0.1338], ["H", "4e", 0.2178, 0.5656, 0.1141], ["H", "4e", 0.274, -0.0048, 0.4313], ["H", "4e", 0.3495, 0.7162, 0.4343], ["H", "4e", 0.4401, 0.1117, 0.2683], ["H", "4e", 0.4439, 0.0855, 0.8524]], "relaxed_in": "r²SCAN+rVV10", "before_relaxation": {"source": "a measured one from the Crystallography Open Database", "space_group": "P2_1/c", "cell": {"a": 9.068, "b": 7.923, "c": 11.613, "beta": 116.24}, "sites": [["Cu", "4e", 0.0667, 0.1704, 0.2246], ["C", "4e", 0.0876, 0.5148, 0.5211], ["C", "4e", 0.1143, 0.5647, 0.1583], ["C", "4e", 0.2908, 0.6365, 0.4857], ["C", "4e", 0.3183, 0.1383, 0.4757], ["C", "4e", 0.3498, 0.0173, 0.1767], ["C", "4e", 0.404, 0.5793, 0.6043], ["O", "4e", 0.0451, 0.0676, 0.6571], ["O", "4e", 0.0826, 0.7048, 0.1939], ["O", "4e", 0.2668, 0.2198, 0.3737], ["O", "4e", 0.4382, 0.1639, 0.5759], ["N", "4e", 0.1294, 0.604, 0.4439], ["N", "4e", 0.1898, 0.0496, 0.1353], ["H", "4e", 0.197, 0.573, 0.136], ["H", "4e", 0.264, 0.054, 0.462], ["H", "4e", 0.321, 0.705, 0.438], ["H", "4e", 0.422, 0.071, 0.259], ["H", "4e", 0.494, 0.101, 0.874]]}}, "values": {"formation_energy_eV_per_atom": -0.421, "energy_above_hull_meV_per_atom": 236, "cohesive_energy_eV_per_atom": 5.04, "band_gap_eV": 1.76, "gap_is_direct": true, "least_direct_gap_eV": 1.76, "density_g_per_cm3": 2.23, "volume_Å3_per_atom": 9.62, "magnetic_order": "antiferromagnetic", "kind_of_order_is_decided_in_this_method": true, "net_moment_μB_per_formula_unit": 0.0, "covalent_groups_of_non_metals_per_formula_unit": {"C8H6N4": 1, "CHO2": 4}, "dimensions_of_bonding": 2, "is_polar": false, "nearest_neighbours_Å": {"C–H": 1.08, "C–O": 1.23, "C–N": 1.32, "Cu–O": 1.93}, "neighbours": {"Cu": "4 O (3 at 1.93 to 2.16 and 1 at 2.71 Å) and 2 N at 2.02 and 2.03 Å", "C1": "2 N at 1.32 and 1.33 Å and 1 C at 1.45 Å", "C2 and C4": "1 H at 1.10 to 1.11 Å and 2 O at 1.23 to 1.29 Å (O–C–O 124°)", "C3 and C5": "1 H at 1.08 to 1.09 Å, 1 N at 1.33 to 1.34 Å and 1 C at 1.38 to 1.39 Å (N–C–C 120 to 121°)", "C6": "1 H at 1.08 Å and 2 C at 1.38 and 1.39 Å (C–C–C 118°)", "O1": "1 C at 1.24 Å and 2 Cu at 2.16 and 2.71 Å", "O2 and O3": "1 C at 1.27 to 1.29 Å and 1 Cu at 1.93 to 1.99 Å (C–O–Cu 107 to 119°)", "O4": "1 C at 1.23 Å", "N1 and N2": "2 C at 1.32 to 1.34 Å (117° apart) and 1 Cu at 2.02 to 2.03 Å", "H1, H2, H3, H4 and H5": "1 C at 1.08 to 1.11 Å"}, "shortest_distances_of_other_pairs_Å": {"Cu–C": 2.66}, "lowest_mixture_of_other_formulas": [{"formula": "NH4HCO3", "space_group": "Pccn", "share_of_atoms": 0.417, "formation_energy_eV_per_atom": -0.965, "structure_is_from": "the Materials Project"}, {"formula": "C3H3O3N3", "space_group": "C2/c", "share_of_atoms": 0.278, "formation_energy_eV_per_atom": -0.711, "structure_is_from": "the Materials Project"}, {"formula": "C", "share_of_atoms": 0.208}, {"formula": "Cu", "share_of_atoms": 0.056}, {"formula": "CO2", "space_group": "Pa-3", "share_of_atoms": 0.042, "formation_energy_eV_per_atom": -1.384, "structure_is_from": "the Materials Project"}], "energy_above_that_mixture_meV_per_atom": 236}, "measured": ["The calculation began from the structure of COD 8102814 (Barquin et al., Zeitschrift für Kristallographie - New Crystal Structures 225, 723, 2010).", "Measured: volume 10.39 Å³/atom (293 K, diffraction)."], "notes_on_the_results": {"notes": ["DFT reaches this structure both by itself and after a learned potential has taken the relaxation's first steps. No distortion of lower symmetry was looked for, except any that an order of spins or orbitals brings, so the crystal may be unstable against one.", "Its volume ends 7% smaller than in the measured structure from which it began. The calculation leaves out thermal and zero-point expansion.", "Through its 4 O and 2 N, Cu shares corners with 2 Cu (Cu–O–Cu 120°). That count leaves out C.", "The strongest bonds, judged by their lengths, form layers, and the shortest contact between those is O–H at 2.25 Å. Between atoms other than H it is C–O at 2.92 Å.", "The band gap is direct, at Γ. The valence bands are as high at the zone-boundary point k = (0.5, 0, 0), to within 0.01 eV. The conduction bands are as low at a point near k = (0, 0.33, 0), to within 0.01 eV. Here k is in the reciprocal axes of the conventional cell."]}, "run_times": {"relaxation_and_ground_state": ["The learned potential PET-MAD, first guess at the structure, which DFT may not use (72 atoms): 44 s on 4 vCPUs (AMD EPYC).", "r²SCAN+rVV10 single point, 16 runs: from 9 s (72 atoms, 12 k-points, light settings) to 26 s (144 atoms, 9 k-points, spin-polarised, light settings) on 16 vCPUs (AMD EPYC), summing to 4.9 min.", "r²SCAN+rVV10 relaxation, 4 runs (72 atoms, spin-polarised): from 43 s (60 k-points, 2 steps) to 94 s (60 k-points, 3 steps) on 16 vCPUs (AMD EPYC), summing to 4.8 min.", "r²SCAN+rVV10 single point with band energies, 2 runs (72 atoms, 60 k-points, spin-polarised): 2.0 min (bands at 30 k-points) and 2.6 min (bands at 60 k-points) on 16 vCPUs (AMD EPYC).", "Together these used 3.9 vCPU-hours."]}}